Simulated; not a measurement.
{"formula": "TbPO4", "space_group": "I4_1/amd", "property": "relaxed structure and ground state", "method": {"name": "MS2", "program": "VASP 6.6.1", "in_general": "The crystal is relaxed with density functional theory in VASP, a plane-wave PAW code, using MS2, a meta-GGA functional, with spin. DFT starts from a learned potential's guess (PET-MAD or PET-OMat) where that lies near the starting structure, and from the starting structure too where the guess goes far. A few collinear magnetic orders are tried wherever a moment survives, and the relaxation keeps the starting symmetry unless such an order lowers it. All this is at 0 K, for perfectly ordered crystals, without zero-point energy, spin–orbit coupling, a Hubbard U or long-range dispersion forces. VASP gives the energies, forces and stresses, and our own optimiser moves the atoms and the cell, with the stress corrected for the finite cutoff. In our tests, runs on one structure settled in states up to 0.17 eV per atom apart, and volumes were up to 8% too small.", "caveats": ["Holding 4f in the core can leave false steps in formation energy against La and Lu, which keep it in the valence. We haven't measured them in MS2. A frozen 4f shell overstates the lanthanides' contraction. In our r²SCAN tests against measured cells, insulators' volumes were typically 2% too large with Pr or Nd and 1 to 2% too small with Dy to Tm, against 0.5% too large with Y, La or Lu.", "Our PAW files hold the 4f electrons of Tb in the core, as those of a trivalent ion, so its 4f moments and levels are left out unless a method treats that shell by name."]}, "notes": ["Tb is calculated as trivalent, with its 4f electrons held in the core, so their moment and levels are left out.", "Holding 4f in the core can leave false steps in formation energy against La and Lu, which keep it in the valence. We haven't measured them in MS2. A frozen 4f shell overstates the lanthanides' contraction. In our r²SCAN tests against measured cells, insulators' volumes were typically 2% too large with Pr or Nd and 1 to 2% too small with Dy to Tm, against 0.5% too large with Y, La or Lu."], "values": {"volume_Å3_per_atom": 11.97, "density_g_per_cm3": 5.87, "formation_energy_eV_per_atom": -3.117, "band_gap_eV": 6.39, "least_direct_gap_eV": 6.56, "magnetic_order_without_4f_moments": "none"}, "structure": {"origin_choice": 2, "cell": {"a": 6.912, "c": 6.014}, "sites": [["Tb", "4a", 0, 0.75, 0.125], ["P", "4b", 0, 0.25, 0.375], ["O", "16h", 0, 0.0756, 0.2156]], "relaxed_in": "MS2", "starting_structure": "a measured one from the Crystallography Open Database", "before_relaxation": {"space_group": "I4_1/amd", "origin_choice": 2, "cell": {"a": 6.931, "c": 6.061}, "sites": [["Tb", "4a", 0, 0.75, 0.125], ["P", "4b", 0, 0.25, 0.375], ["O", "16h", 0, 0.0764, 0.2175]]}}, "measured": ["Measured at an unlisted temperature: a = 6.931 Å and c = 6.061 Å (Ni et al., American Mineralogist 80, 21, 1995; COD 9001655). The relaxed volume is 1.3% smaller. In the measured cell, the relaxed fractional coordinates put every atom within 0.02 Å of its measured place."], "notes_on_the_results": {"notes": ["Relaxed TbPO₄: space group I4_1/amd, 12 atoms in the primitive cell, 11.97 Å³ per atom, 5.87 g/cm³", "Neighbours: Tb has 8 O (4 at 2.32 and 4 at 2.38 Å) [distorted TbO₈ triangular dodecahedron]. P has 4 O at 1.54 Å. O has 1 P at 1.54 Å and 2 Tb at 2.32 and 2.38 Å. The shortest Tb–Tb distance is 3.77 Å.", "Formation energy: −3.117 eV per atom, from hcp Tb (space group P6_3/mmc), black P (space group Cmce; measured enthalpies start from red P or else from white P, which lies higher) and O₂ molecules.", "Magnetism: no moments survive from a start with parallel spins. Tb's 4f moment is left out, since its 4f electrons are held in the core.", "Band gap (MS2): 6.39 eV, indirect, from Γ to a point near k = (0.36, 0.36, 0). The least direct gap is 6.56 eV, at Γ. Here k is in the reciprocal axes of the conventional cell."]}, "run_times": {"this_calculation": ["VASP, MS2 single point, 2 runs (12 atoms): 72 s (144 k-points) and 74 s (32 k-points, spin-polarised, light settings) on 4 vCPUs (Intel Xeon).", "The learned potential PET-OMat, finite-difference Hessian to precondition DFT's relaxation (12 atoms): 11 s on 4 vCPUs (Intel Xeon).", "VASP, MS2 relaxation (12 atoms, 32 k-points, 3 steps): 2.0 min on 4 vCPUs (Intel Xeon).", "VASP, MS2 single point with band energies (12 atoms, 4×4×4 k-mesh, bands at 95 k-points): 5.4 min on 4 vCPUs (Intel Xeon).", "Together these used 40 vCPU-minutes."]}}